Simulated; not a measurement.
{"formula": "LaAgTe2", "space_group": "P2_1/c", "property": "refractive index and optical absorption", "method": {"name": "r²SCAN+rVV10 by independent particles, moved to HSE06's gap, without excitons, local fields, phonons or spin–orbit coupling", "program": "dft", "known_error": "In our tests on 54 crystals with direct gaps over 1.2 eV, it missed the refractive index measured below the gap by 3% on average, while Abbe numbers were about a quarter too high, and absorption near the edge was often only half the measured."}, "notes": ["If p, d or f levels of Te form a band edge, spin–orbit coupling mixes them, which can shrink the spread between polarisations. r²SCAN+rVV10 misplaces the f levels of La, so the transitions from or to them are unreliable.", "The onsets share the error of HSE06's gap. In our tests on 80 compounds of Cu or Ag, HSE06 missed the measured gap by 0.35 eV on average, and was usually too narrow.", "The remaining notes are on the crystal's structure and ground state.", "r²SCAN+rVV10 puts Cu's and Ag's filled d levels too high, so such a compound's gap is typically 0.6 to 1.1 eV too narrow, and can close.", "With spin–orbit coupling a gap in r²SCAN+rVV10 is usually too narrow, so it needn't be nearer the real one than the gap without."], "caution": "Some of these results are doubtful; see the notes after them.", "structure": {"cell": {"a": 7.352, "b": 8.204, "c": 7.942, "beta": 96.54}, "sites": [["Ag", "4e", 0.066, 0.1635, 0.0402], ["La", "4e", 0.3036, 0.5429, 0.2008], ["Te", "4e", 0.1125, 0.6023, 0.7891], ["Te", "4e", 0.4302, 0.225, 0.9986]], "relaxed_in": "r²SCAN+rVV10", "starting_structure": "a calculated one from the Alexandria database"}, "values": {"refractive_index_at_long_wavelengths": 3.21, "electronic_permittivity": 10.3, "refractive_index_at_589_nm": 3.93, "refractive_index_at_589_nm_by_polarisation": {"at 18° from a": 3.73, "along b": 4.01, "at 12° from c": 4.05}, "birefringence_at_long_wavelengths": 0.151, "birefringence_at_589_nm": 0.321, "abbe_number": null, "onset_of_direct_absorption_at_1_per_μm_eV": 1.38, "onset_above_band_gap_eV": 0.11, "onset_of_direct_absorption_at_10_per_μm_eV": 2.29, "direct_absorption_at_589_nm_per_μm": 4.0, "efficiency_of_an_ideal_solar_cell_0.5_μm_thick_by_direct_absorption_percent": 29.2}, "ground_state": {"method": "r²SCAN+rVV10", "program": "dft", "energy_above_hull_meV_per_atom": 6, "magnetic_order": "none"}, "notes_on_the_results": {"notes": ["Every transition is moved up by 0.30 eV, which makes the least direct gap 1.27 eV, as in HSE06. That is also its band gap.", "The transition across r²SCAN+rVV10's least direct gap, at Γ, is allowed: its Kane energy 2|p|²/m is 1.40 eV, as a mean over polarisations.", "Some polarisation reaches 1 per μm at 1.28 eV, and at 2.01 eV all of them do, a spread of 0.72 eV. The first polarisation lies at 39° from c and the last at 38° from a, 84° apart.", "Up to 8 eV, the mean ε₂, smoothed, has a peak of 15 at 3.0 eV.", "Light of 589 nm lies above the direct gap, so the index there is the real part of a complex one, which we haven't tested and which can change fast with the wavelength. The mean index rises by 0.6526 from 656 to 486 nm, for an Abbe number of 4.5, which doesn't count, since the crystal absorbs at or near those wavelengths.", "Sunlight (AM1.5G) offers 36.7 mA/cm² above the band gap of 1.27 eV, of which a film 500 nm thick on a mirror, with no reflection at its front, absorbs 32.6. With only the radiative loss of a perfect absorber with that gap, a film's efficiency would be 29.2%.", "Spin–orbit coupling, which is left out, narrows the least direct gap by 0.23 eV, and may move the onsets by as much. The absorption at 589 nm could then be much stronger."]}, "run_times": {"this_property": ["HSE06 single point with band energies (16 atoms, 36 k-points, bands at 2 k-points): 40 s on 32 vCPUs (AMD EPYC).", "HSE06 single point (16 atoms, 36 k-points): 3.3 min on 32 vCPUs (AMD EPYC).", "r²SCAN+rVV10 single point with independent-particle optics, 2 runs (16 atoms, 72 k-points): 31 s (1 k-point for the optics, 74 empty bands) and 12 min (132 empty bands) on 16 vCPUs (AMD EPYC).", "Together these used 5.6 vCPU-hours."]}}